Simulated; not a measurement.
{"material": "Pd5CdP", "space_group": "P4/mmm (123)", "method": "Plane-wave PAW DFT in our DFT code, on a perfect, fully ordered crystal, which may really be disordered, or stable only at another pressure or temperature. The main method, r²SCAN, relaxed it at 0 K within its space group, and searched its primitive cell for a lower electronic or magnetic state. Its Fermi surface is in r²SCAN, PBEsol, LAK (the meta-GGA of Lebeda, Aschebrock and Kümmel), HSE06 and r²SCAN with spin–orbit coupling, all from that structure and any moments, with no further search. Spin–orbit coupling is left out unless it's named. The interpolated bands were cut into sheets at a row of energies, for a thermal mean at 295 K, and Chambers's formula was summed over the electrons' semiclassical orbits on them, without magnetic breakdown. Except in any section on phonons, the scattering isn't calculated. Every state is assumed to have either the same mean free path λ or the same relaxation time, whose size then cancels from the weak-field Hall coefficient. In PBEsol the sheets are the program's coarser ones, since the run with the usual ones failed. The Hall tensors for assumed scattering in PBEsol, at 295 K, and any bands' parts of them, come instead from further runs, in which our own code summed the weak-field limit of Chambers's formula over the sheets' triangles, with no orbits. Those sheets were cut at the usual accuracy, though in PBEsol without the program's optional refinement.", "definitions": "The Hall tensor R is that of E = (R B) × J, and is negative for electrons. Its mean is a third of its trace. The Hall density is 1/|eR|, from that mean, and counts the carriers only for a single round pocket. ρλ is the resistivity times an equal path, and its mean is that of the mean conductivity. The Hall mobility is the size of the mean R over the mean resistivity, so in an anisotropic metal it mixes directions. It's left out where the anisotropy is extreme, or puts it above the mobility for every choice of axes. The ballistic conductance is per area of the named plane. x lies along a, y in the plane of a and b, and z at right angles to both.", "tests": "Our tests, as shares of a Hall tensor's largest component (or of 0.5e-10 m³/C, if that is more), for assumed scattering: in the main method, finer meshes and sheets moved about 4,000 metals' tensors at 0 K by a median 0.3%, about one in 100 by over 10%, and the worst by 56%. Our own sum over the triangles stands in for the orbits where the usual sheets failed, where ρλ differs over tenfold between directions, or where the tensors at 0 and 295 K lie very far apart. In PBEsol, VASP with BoltzTraP2 repeated 131 cells of up to 8 atoms within a median 2.5% for equal paths and 5% for equal times, though a tenth were over about 20% off, and the worst 73%. The finer settings moved the mean transverse magnetoresistance at 100 T nm by a median 0.3% of itself and up to 20%, where it's over 0.001%. HSE06's k-mesh is twice as coarse as the others', and neither it nor the phonons' meshes were tested.", "lab_check": "Our Hall coefficients missed their lab check, which was fixed beforehand for equal paths. In 15 nonmagnetic compounds at room temperature, two of them silicides and none an aluminide, the main method's differed from the measured ones by a median 59%, with one sign wrong, and 5 of 14 elements' signs were wrong too. For equal times the compounds' differed by 57%, with no sign wrong. With the phonons' own scattering they differed by 39%, with no sign wrong, in the 14 that gave a value. Most of the measurements are of films or were read off figures, and three doubtful ones were left out. Other studies of three of our worst misses, which we looked for only afterwards, differ from those used by up to tenfold and lie nearer to ours, so these figures may overstate our errors up to twofold.", "series": ["Crystals in P4/mmm with 1 P, 1+4 Pd and 1 X in the primitive cell: Hall coefficients", "Crystals in P4/mmm with 1 Cd, 1+4 Pd and 1 X in the primitive cell: Hall coefficients"], "doubts": ["Some of these results are doubtful; see the notes after them."], "with_the_phonons'_scattering": "Its phonons weren't calculated, so its stability is unchecked too.", "Hall_coefficient_at_295_K_for_assumed_scattering_1e-10_m3_C": {"r²SCAN": {"equal_mean_free_paths": {"field along a": 3.57, "field along c": -0.213, "mean": 2.31}, "equal_relaxation_times": {"field along a": 0.735, "field along c": -2.2, "mean": -0.244}}, "PBEsol": {"equal_mean_free_paths": {"field along a": 3.28, "field along c": 0.15, "mean": 2.24}, "equal_relaxation_times": {"field along a": 0.554, "field along c": -2.53, "mean": -0.474}}, "LAK": {"equal_mean_free_paths": {"field along a": 3.39, "field along c": 0.27, "mean": 2.35}, "equal_relaxation_times": {"field along a": 0.841, "field along c": -1.47, "mean": 0.072}}, "HSE06": {"equal_mean_free_paths": {"field along a": 3.88, "field along c": -0.365, "mean": 2.47}, "equal_relaxation_times": {"field along a": 0.995, "field along c": -2.22, "mean": -0.076}}, "r²SCAN with spin–orbit coupling": {"equal_mean_free_paths": {"field along a": 3.62, "field along c": -0.441, "mean": 2.26}, "equal_relaxation_times": {"field along a": 0.742, "field along c": -2.4, "mean": -0.305}}}, "its_mean_for_equal_paths": {"sign": "All 5 methods with a value have it positive, though they share that assumption.", "range_across_methods_1e-10_m3_C": 0.23, "as_percent_of_their_mean_size": 9.9, "equal_times_give_the_opposite_sign_in": ["r²SCAN", "PBEsol", "HSE06", "r²SCAN with spin–orbit coupling"]}, "from_that_mean": {"LAK": {"sign": "as of holes", "Hall_density_1e22_per_cm3": 2.65, "Hall_density_per_atom": 0.411, "Hall_mobility_for_each_nm_of_path_cm2_V_s": 1.47}}, "by_band_in_r²SCAN_for_equal_paths": {"about": "The bands near the Fermi level, upwards in energy, but for those with next to no part. Two that a screw axis sticks together on a face of the zone count as one.", "bands": [{"percent_of_the_conductivity": 20.5, "part_of_the_mean_Hall_coefficient_1e-10_m3_C": 2.56}, {"percent_of_the_conductivity": 74.6, "part_of_the_mean_Hall_coefficient_1e-10_m3_C": 0.59}, {"percent_of_the_conductivity": 4.9, "part_of_the_mean_Hall_coefficient_1e-10_m3_C": -0.833}]}, "magnetoresistance": {"about": "The rise of the resistivity in a field, in % and to no finer than 0.001, for equal paths. It depends only on the field times the path. A mean is over fields and currents along x, y and z. These values have no lab check.", "transverse_mean": {"r²SCAN": {"100 T nm": 1.4, "1000 T nm": 40.0}, "PBEsol": {"100 T nm": 1.4, "1000 T nm": 41.0}, "LAK": {"100 T nm": 1.3, "1000 T nm": 39.0}, "HSE06": {"100 T nm": 1.3, "1000 T nm": 38.0}, "r²SCAN with spin–orbit coupling": {"100 T nm": 1.3, "1000 T nm": 39.0}}, "longitudinal_mean": {"r²SCAN": {"100 T nm": 0.56, "1000 T nm": 13.0}, "PBEsol": {"100 T nm": 0.63, "1000 T nm": 15.0}, "LAK": {"100 T nm": 0.51, "1000 T nm": 12.0}, "HSE06": {"100 T nm": 0.49, "1000 T nm": 11.0}, "r²SCAN with spin–orbit coupling": {"100 T nm": 0.52, "1000 T nm": 12.0}}, "in_r²SCAN_at_100_T_nm": {"field along x": {"current along x": 0.73, "current along y": 2.2, "current along z": 1.1}, "field along y": {"current along x": 2.2, "current along y": 0.73, "current along z": 1.1}, "field along z": {"current along x": 0.83, "current along y": 0.83, "current along z": 0.22}}}, "Fermi_surface": {"r²SCAN": {"rho_lambda_1e-16_ohm_m2": {"along a": 17.6, "along c": 13.1, "mean": 15.8}, "mean_speed_1e5_m_s": 6.75, "ballistic_conductance_1e15_S_m2": {"(001)": 0.516, "(100)": 0.413, "(110)": 0.45, "(101)": 0.468, "(111)": 0.469}}, "PBEsol": {"rho_lambda_1e-16_ohm_m2": {"along a": 17.3, "along c": 12.5, "mean": 15.4}, "mean_speed_1e5_m_s": 6.15, "ballistic_conductance_1e15_S_m2": {"(001)": 0.539, "(100)": 0.425, "(110)": 0.462, "(101)": 0.479, "(111)": 0.478}}, "LAK": {"rho_lambda_1e-16_ohm_m2": {"along a": 17.6, "along c": 13.5, "mean": 16.0}, "mean_speed_1e5_m_s": 6.96, "ballistic_conductance_1e15_S_m2": {"(001)": 0.5, "(100)": 0.41, "(110)": 0.447, "(101)": 0.464, "(111)": 0.468}}, "HSE06": {"rho_lambda_1e-16_ohm_m2": {"along a": 18.0, "along c": 14.1, "mean": 16.5}, "mean_speed_1e5_m_s": 8.03, "ballistic_conductance_1e15_S_m2": {"(001)": 0.478, "(100)": 0.399, "(110)": 0.434, "(101)": 0.45, "(111)": 0.456}}, "r²SCAN with spin–orbit coupling": {"rho_lambda_1e-16_ohm_m2": {"along a": 17.8, "along c": 13.1, "mean": 15.9}, "mean_speed_1e5_m_s": 6.64, "ballistic_conductance_1e15_S_m2": {"(001)": 0.513, "(100)": 0.409, "(110)": 0.445, "(101)": 0.465, "(111)": 0.465}}}, "at_0_K": {"Hall_coefficient_1e-10_m3_C": {"r²SCAN": {"equal_mean_free_paths": {"field along a": 3.65, "field along c": -0.321, "mean": 2.32}, "equal_relaxation_times": {"field along a": 0.769, "field along c": -2.22, "mean": -0.227}}}, "largest_change_of_a_component_with_finer_meshes_and_sheets_in_r²SCAN": {"equal_mean_free_paths": {"1e-10_m3_C": 0.005, "percent_of_the_largest_component": 0.1}, "equal_relaxation_times": {"1e-10_m3_C": 0.004, "percent_of_the_largest_component": 0.2}}}, "copper_calculated_likewise": {"Hall_coefficient_at_295_K_1e-10_m3_C": {"with_the_phonons'_scattering": {"r²SCAN": -0.399, "PBEsol": -0.389, "RPBE": -0.477}, "equal_mean_free_paths": {"r²SCAN": -0.357, "PBEsol": -0.358, "LAK": -0.35, "HSE06": -0.375}, "equal_relaxation_times": {"r²SCAN": -0.452, "PBEsol": -0.453, "LAK": -0.444, "HSE06": -0.472}}, "transverse_magnetoresistance_at_100_T_nm_percent": {"r²SCAN": 0.027, "PBEsol": 0.027, "LAK": 0.027, "HSE06": 0.028}}, "structure_in_r²SCAN": {"conventional_cell": {"lengths_A": [3.9366, 3.9366, 6.9932], "angles_deg": [90.0, 90.0, 90.0]}, "primitive_vectors_A": [[3.9366, 0.0, 0.0], [0.0, 3.9366, 0.0], [0.0, 0.0, 6.9932]], "fractional_sites": [["Pd", 0.0, 0.0, 0.0], ["Pd", 0.0, 0.5, 0.3006], ["Pd", 0.5, 0.0, 0.3006], ["Pd", 0.0, 0.5, 0.6994], ["Pd", 0.5, 0.0, 0.6994], ["Cd", 0.5, 0.5, 0.0], ["P", 0.0, 0.0, 0.5]]}, "notes_on_the_results": {"doubts": ["The mean Hall coefficient's sign depends on the scattering: r²SCAN's for equal paths is the opposite of that for equal times, and so may be wrong."]}, "run_times": ["r²SCAN relaxation of the crystal, with a search for lower electronic states, in our DFT code (7 atoms): 42 s on 32 vCPUs (AMD EPYC).", "r²SCAN Fermi sheets at 295 K, with their orbits in a magnetic field, in our DFT code (7 atoms): 499 s on 16 vCPUs (Intel Xeon).", "r²SCAN Fermi sheets at 0 K, with their orbits in a magnetic field, in our DFT code, 2 runs (7 atoms): 15 to 80 s each on 16 vCPUs (AMD EPYC, Intel Xeon).", "Fermi sheets and their orbits in our DFT code, with no result as it ran out of memory: 308 s on 16 vCPUs (Intel Xeon).", "PBEsol Fermi sheets at 295 K, with their orbits in a magnetic field, in our DFT code (7 atoms): 29 s on 16 vCPUs (AMD EPYC).", "LAK Fermi sheets at 295 K, with their orbits in a magnetic field, in our DFT code (7 atoms): 92 s on 16 vCPUs (Intel Xeon).", "HSE06 Fermi sheets at 295 K, with their orbits in a magnetic field, in our DFT code (7 atoms): 125 s on 16 vCPUs (Intel Xeon).", "r²SCAN with spin–orbit coupling Fermi sheets at 295 K, with their orbits in a magnetic field, in our DFT code (7 atoms): 137 s on 16 vCPUs (Intel Xeon).", "PBEsol Fermi sheets at 295 K, for the sum over their triangles, in our DFT code (7 atoms): 15 s on 16 vCPUs (AMD EPYC)."]}